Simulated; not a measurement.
{"formula": "TiRhBi", "space_group": "F-43m", "property": "elastic stiffness", "method": {"name": "r²SCAN, from the stresses under strains of about 1% with the atoms relaxed, at 0 K", "program": "dft", "known_error": "In our tests of r²SCAN on semiconductors and insulators without moments, the bulk modulus was typically 6% from the measured one (167 crystals), and the shear modulus 4%, mostly too high (57)."}, "notes": ["The constants are the independent ones, in Voigt's notation.", "The first three moduli are a polycrystal's, as Hill's means of Reuss's and Voigt's bounds, and they give the sound speeds and the Debye temperature. The hydrostatic bulk modulus is a single crystal's, in the limit of zero pressure. The minimum conductivity is Cahill's estimate of what vibrations alone would carry in the same solid fully disordered, at high temperature, and isn't the crystal's.", "An elastically stable crystal can still have unstable vibrations.", "The values leave out spin–orbit coupling."], "caution": "The crystal's structure or ground state is in some doubt; see the notes after the results.", "values": {"bulk_modulus_GPa": 138, "shear_modulus_GPa": 45.8, "young_modulus_GPa": 124, "poisson_ratio": 0.35, "elastically_stable": true, "elastic_constants_GPa": {"C11": 201, "C12": 106, "C44": 44.5}, "density_g_per_cm3": 9.88, "hydrostatic_bulk_modulus_GPa": 138, "bulk_modulus_bounds_GPa": [138, 138], "shear_modulus_bounds_GPa": [45.8, 45.8], "universal_anisotropy_index": 0.01, "bulk_over_shear_modulus": 3.0, "young_moduli_along_x_y_z_GPa": [129, 129, 129], "linear_compressibilities_along_x_y_z_per_TPa": [2.42, 2.42, 2.42], "longitudinal_sound_speed_km_per_s": 4.48, "transverse_sound_speed_km_per_s": 2.15, "mean_sound_speed_km_per_s": 2.42, "debye_temperature_K": 265, "minimum_lattice_thermal_conductivity_W_per_m_K": 0.66}, "structure": {"cell": {"a": 6.231}, "sites": [["Ti", "4a", 0, 0, 0], ["Rh", "4c", 0.25, 0.25, 0.25], ["Bi", "4b", 0.5, 0.5, 0.5]], "relaxed_in": "r²SCAN", "starting_structure": "a calculated one from the Open Quantum Materials Database"}, "ground_state": {"method": "r²SCAN", "program": "dft", "energy_above_hull_meV_per_atom": 0, "magnetic_order": "none"}, "notes_on_the_results": {"notes": ["The remaining notes are on the crystal's structure and ground state.", "Spin–orbit coupling narrows the gap in r²SCAN little, if at all. In our tests on such compounds of Pb, Bi or Po, that gap was typically 20 to 30% narrower than HSE06's, which may itself be too wide."]}, "run_times": {"this_property": ["r²SCAN relaxation in a fixed cell for the elastic constants, 2 runs (3 atoms, 1,024 k-points, 4 steps): 26 s each on 4 vCPUs (AMD EPYC)."]}}